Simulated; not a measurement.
{"film": "amorphous SiO₂ of low density", "guest": "Hf", "method": "Plane-wave PAW DFT in our DFT code, at Γ, in fixed periodic cells with one added atom of the guest. Many starts were proposed by a learned potential, and r²SCAN found every structure here, with a cutoff of 330 eV, coarse grids and a held total spin. Energies are single points at those structures, with a free spin and the program's search for lower electronic states, in r²SCAN, r²SCAN+rVV10 and PBEsol at 570 eV, and in HSE06 and DD-PBE0 at 510 eV. (The cutoffs are smooth, and the program's warnings quote their upper ends, 10% higher.) Another method may prefer another site, spin or path than r²SCAN's. DD-PBE0 is PBE0 with 1/ε∞ of exact exchange, here 0.51. A full shell with a wide gap was tested for a magnetic state only in r²SCAN. There is no spin–orbit coupling, and no thermal or zero-point term. A cell's highest filled and lowest empty Kohn–Sham levels are given where they lie at the guest, shifted for its images, which can put them outside the gap.", "cells": "The film is modelled by 5 periodic cells, with no surface, which were chosen from 12 for a low energy and a wide gap. Each was built from chosen groups, with no dangling bond, by Wooten, Winer and Weaire's bond switching on our own rough springs, at a chosen 1.8 g/cm³, so its chemistry is assumed, and a deposited film has more defects. The learned potential PET-MAD-S 1.6 then relaxed each, with or without a brief anneal, and kept whichever of 60 or more local disturbances lowered it, and r²SCAN+rVV10 relaxed it to zero stress. This record uses 2 of them.", "check_against_measurements": "We found no measured energy of solution or charge level to check these against. Ten ions' bonds in silica, two silicate glasses and As₂Se₃ were a mean of 3.7% from those in X-ray absorption, and mostly too long, which missed our mark of 3%. The measured ions have compensating charges nearby, which these lack, and six are in a glass of another composition.", "known_errors": "Cells scatter by a median 0.14 eV, and in 10 trials another seed's first search moved the stablest energy by a mean of 0.15 eV (each about 6% of a typical one), and at worst by 0.65 eV. In cells four times as large, 9 energies at charge +1 moved by a mean of 0.02 eV (about 1%), 16 at +2 by 0.10 eV (2%), and 10 at higher charges by 0.25 eV (5%), and at worst by 0.53 eV. About a tenth of charged sites have a potential that is centred away from the guest, and can be further off. VASP's r²SCAN, at the same structures, differed from 21 energies of solution by a mean of 0.04 eV (1.5%). A search twice as hard found a site over 0.1 eV lower for 16 of 81 charges, and ended that much higher for 3. Real films have rarer and deeper sites, and other defects, than a few small cells do, and their density may differ.", "film_alone": {"atoms_in_a_cell": {"Si": 36, "O": 72}, "density_g_per_cm3": 1.97, "r²SCAN_permittivity_at_Γ_as_a_median_of_three_cells": {"static": 3.31, "optical": 1.98}, "gap_at_Γ_eV": {"r²SCAN": 6.48, "r²SCAN+rVV10": 6.36, "PBEsol": 5.73, "HSE06": 7.53, "DD-PBE0": 10.99}}, "definitions": "An energy of solution is that of moving one atom from its own crystal (hcp Hf, relaxed in each semilocal method on a dense mesh), or from the vacuum, to the lowest site found in a cell. Any electrons go to or from the middle of that method's gap. A real contact sets another Fermi level, and each eV higher adds the charge × 1 eV, so a negative energy needn't mean that the metal dissolves. A charge is the whole cell's, and needn't be the guest's oxidation state. Its images are corrected by Kumagai and Oba's scheme. Charges from 0 to +2 were tried. A learned potential relaxed over 100 starts in a cell, in its voids and its bonds, and at each charge r²SCAN relaxed the lowest few and some others. In cell 2 r²SCAN also started from low sites found there for Zr. The guest replaces no atom, so a slow reaction with the film could end lower. A charge has values only if r²SCAN leaves no loose electron, hole or spin in the film in at least half of the cells, though the film's own bonds may take up or give a pair of electrons. A level under 0 or over the gap lies in a band. Two of the film's atoms count as bonded up to 0.33 Å over their covalent radii's sum, unless both are Si, Ge, B or P and they share two or more N, O or C neighbours. A bond is listed as broken or made only if their distance also changes by over 0.5 Å, and a metal's contacts with metals, Si or Ge aren't listed.", "stablest_charge_at_mid-gap": {"r²SCAN": "+1", "r²SCAN+rVV10": "+1", "PBEsol": "+1", "HSE06": "+1", "DD-PBE0": "+1"}, "its_mean_energy_of_solution_eV": {"from_its_crystal": {"r²SCAN": 1.31, "r²SCAN+rVV10": 1.25, "PBEsol": 1.53}, "from_the_free_atom": {"r²SCAN": -5.05, "r²SCAN+rVV10": -5.44, "PBEsol": -5.53, "HSE06": -5.01, "DD-PBE0": -5.24}}, "references'_moments_μB": {"the_free_atom": 2.0}, "mean_charge_levels_over_the_valence_edge_eV": {"r²SCAN": {"+2/+1": 2.29, "+1/0": 3.53}, "r²SCAN+rVV10": {"+2/+1": 2.31, "+1/0": 3.5}, "PBEsol": {"+2/+1": 2.17, "+1/0": 3.2}, "HSE06": {"+2/+1": 3.22, "+1/0": 4.41}, "DD-PBE0": {"+2/+1": 5.36, "+1/0": 6.61}}, "methods_agree_on": {"the_stablest_charge": true, "the_sign_from_its_crystal": true, "the_sign_from_the_free_atom": true}, "by_charge": {"0": {"mean_from_its_crystal_eV": {"r²SCAN": 1.6, "r²SCAN+rVV10": 1.57, "PBEsol": 1.87}, "mean_from_the_free_atom_eV": {"r²SCAN": -4.76, "r²SCAN+rVV10": -5.11, "PBEsol": -5.19, "HSE06": -4.37, "DD-PBE0": -4.12}, "r²SCAN_lowest_sites": {"cell 1": {"from_its_crystal_eV": 1.58, "film's_bonds_changed": {"broken": {"Si–O": 3}}, "neighbours_Å": "O 1.93, O 1.94, O 1.95, O 2.21", "guest's_Bader_charge_e": 2.48, "cell's_moment_μB": 0.0, "guest's_Hirshfeld_moment_μB": 0.03, "highest_filled_level": {"over_the_film's_valence_edge_eV": 3.2, "share_on_the_guest": 0.18}, "lowest_empty_level": {"over_the_film's_valence_edge_eV": 4.86, "share_on_the_guest": 0.15}, "atoms_within_3.6_Å_of_the_guest_xyz": "O 0.38 1.66 -0.91; O 0.36 0.46 1.85; O -1.89 -0.40 -0.28; O 0.45 -2.16 -0.04; Si 1.66 -1.67 -1.33; Si -2.83 -1.57 -0.88; Si 0.43 2.46 -2.29; Si 0.24 1.52 3.06; Si 0.46 -3.15 1.26"}, "cell 2": {"from_its_crystal_eV": 1.63, "film's_bonds_changed": {"broken": {"Si–O": 3}}, "neighbours_Å": "O 1.92, O 1.97, O 1.98, O 2.41, Si 2.74", "guest's_Bader_charge_e": 2.5, "cell's_moment_μB": 0, "highest_filled_level": {"over_the_film's_valence_edge_eV": 2.03, "share_on_the_guest": 0.18}, "lowest_empty_level": {"over_the_film's_valence_edge_eV": 5.7, "share_on_the_guest": 0.03}, "atoms_within_3.6_Å_of_the_guest_xyz": "O 0.27 -1.84 0.48; O 1.69 0.86 -0.55; O -1.48 0.67 1.13; O 0.71 0.85 2.15; Si -1.64 -0.62 -2.11; Si -0.93 1.07 2.61; Si 1.48 -2.83 0.88; O -1.52 -2.28 -2.06; Si 2.99 1.69 -0.06; O 1.15 -2.42 -2.28; O 2.85 -2.13 0.38; Si 2.26 0.82 2.67"}}}, "+1": {"mean_from_its_crystal_eV": {"r²SCAN": 1.31, "r²SCAN+rVV10": 1.25, "PBEsol": 1.53}, "mean_from_the_free_atom_eV": {"r²SCAN": -5.05, "r²SCAN+rVV10": -5.44, "PBEsol": -5.53, "HSE06": -5.01, "DD-PBE0": -5.24}, "r²SCAN_lowest_sites": {"cell 1": {"from_its_crystal_eV": 1.4, "charge_correction_in_that_eV": 0.47, "film's_bonds_changed": {"broken": {"Si–O": 2}}, "neighbours_Å": "O 1.91, O 1.91, O 2.07, O 2.22, O 2.25", "guest's_Bader_charge_e": 2.59, "cell's_moment_μB": 1.0, "guest's_Hirshfeld_moment_μB": 0.24, "highest_filled_level": {"over_the_film's_valence_edge_eV": 2.1, "share_on_the_guest": 0.16}, "lowest_empty_level": {"over_the_film's_valence_edge_eV": 3.82, "share_on_the_guest": 0.22}, "atoms_within_3.6_Å_of_the_guest_xyz": "O -1.20 1.34 -0.64; O -0.60 -1.78 -0.36; O 1.68 0.31 -1.18; O -0.48 0.35 2.14; O 1.13 1.76 0.83; Si 2.61 0.82 0.43; Si 0.30 1.87 2.23; Si -2.18 1.72 -1.87; Si -1.86 -0.23 2.95; Si -0.99 -3.21 -1.03; Si 2.43 -0.30 -2.53; O -3.01 -0.16 1.83"}, "cell 2": {"from_its_crystal_eV": 1.22, "charge_correction_in_that_eV": 0.47, "film's_bonds_changed": {"broken": {"Si–O": 2}, "made": {"Si–Si": 1}}, "neighbours_Å": "O 1.88, O 1.91, O 2.21, O 2.32", "cell's_moment_μB": 1.0, "guest's_Hirshfeld_moment_μB": 0.86, "highest_filled_level": {"over_the_film's_valence_edge_eV": 1.93, "share_on_the_guest": 0.77}, "lowest_empty_level": {"over_the_film's_valence_edge_eV": 4.2, "share_on_the_guest": 0.61}, "atoms_within_3.6_Å_of_the_guest_xyz": "O 0.43 -0.53 1.76; O -0.59 -1.72 -0.61; O 0.94 2.00 -0.18; O 0.61 0.56 -2.17; Si 1.29 2.06 -1.83; Si 0.37 -1.94 2.57; Si -0.92 -2.55 -1.95; Si 0.31 -0.53 -3.47; O -1.01 -1.37 -3.09"}}}, "+2": {"mean_from_its_crystal_eV": {"r²SCAN": 2.25, "r²SCAN+rVV10": 2.12, "PBEsol": 2.22}, "mean_from_the_free_atom_eV": {"r²SCAN": -4.11, "r²SCAN+rVV10": -4.57, "PBEsol": -4.84, "HSE06": -4.46, "DD-PBE0": -5.1}, "r²SCAN_lowest_sites": {"cell 1": {"from_its_crystal_eV": 2.33, "charge_correction_in_that_eV": 1.92, "film's_bonds_changed": {"broken": {"Si–O": 2}}, "neighbours_Å": "O 1.86, O 1.89, O 2.15, O 2.17, O 2.22", "guest's_Bader_charge_e": 2.69, "cell's_moment_μB": 0, "lowest_empty_level": {"over_the_film's_valence_edge_eV": 1.95, "share_on_the_guest": 0.02}, "atoms_within_3.6_Å_of_the_guest_xyz": "O -1.16 1.29 -0.68; O -0.46 -1.79 -0.39; O 1.74 0.40 -1.21; O -0.31 0.31 2.13; O 1.30 1.60 0.83; Si 0.48 1.82 2.28; Si 2.48 1.77 -0.38; O -2.82 -0.21 1.78; Si -2.10 1.69 -1.97; Si -1.72 -0.29 2.95; Si -0.89 -3.24 -1.03"}, "cell 2": {"from_its_crystal_eV": 2.17, "charge_correction_in_that_eV": 1.79, "film's_bonds_changed": {"broken": {"Si–O": 1}}, "neighbours_Å": "O 1.85, O 2.05, O 2.08, O 2.19, O 2.21, O 2.44, O 2.96", "guest's_Bader_charge_e": 2.7, "cell's_moment_μB": 0, "highest_filled_level": {"over_the_film's_valence_edge_eV": -0.24, "share_on_the_guest": 0.01}, "lowest_empty_level": {"over_the_film's_valence_edge_eV": 3.39, "share_on_the_guest": 0.6}, "atoms_within_3.6_Å_of_the_guest_xyz": "O 0.31 1.30 1.27; O -1.84 0.77 -0.48; O -1.38 -1.32 0.83; O 2.16 -0.05 -0.30; O 0.69 1.01 -1.85; O 0.90 -2.17 0.66; Si -0.65 -2.71 0.36; O -0.66 -2.58 -1.29; Si 2.33 0.86 -1.69; Si -3.05 -0.42 0.60; Si -2.30 2.29 -0.98; Si 0.12 2.20 2.63; O -2.81 0.51 1.93; Si 3.41 -0.23 0.85; Si -0.16 1.83 -3.06"}}}}, "doubts": ["The cells are too small for a higher charge, which may be stabler.", "Some of these results are doubtful; see the notes after them."], "notes_on_the_results": {"doubts": ["At charge 0 in cell 1, the state in r²SCAN, r²SCAN+rVV10, PBEsol, HSE06 and DD-PBE0 has a moment of about 0 μB, but the structure was found with 2."]}, "run_times": ["the guest's starting places, by geometry alone, 2 runs: 9 to 13 s each on 4 vCPUs (AMD EPYC 9755).", "relaxations with a learned potential, and not DFT, 12 runs (109 atoms): 4 to 24 s each on one shared H100.", "relaxations at each charge, in r²SCAN at the searches' cutoff, in our DFT code, 2 runs (109 atoms): 125 to 134 s each on one H100.", "single points in r²SCAN, then r²SCAN+rVV10, then PBEsol, with the search for lower states, in our DFT code, 8 runs (108 to 109 atoms): 68 to 470 s each on 8 vCPUs (AMD EPYC, AMD EPYC 9755, Intel Xeon).", "single points in HSE06, then DD-PBE0, with the search for lower states, in our DFT code, 2 runs (108 atoms): 13 to 14 s each on one H200.", "relaxations of the film with the guest taken out, in r²SCAN at the searches' cutoff, in our DFT code, 3 runs (108 atoms): 355 to 580 s each on 4 vCPUs (AMD EPYC 9755).", "single points in HSE06, then DD-PBE0, with the search for lower states, in our DFT code, 6 runs (109 atoms): 25 to 41 s each on one H100.", "relaxations at each charge, in r²SCAN at the searches' cutoff, in our DFT code, 3 runs (109 atoms): 73 to 155 s each on 4 vCPUs (AMD EPYC).", "the free atom in r²SCAN, in our DFT code (1 atoms): 132 s on 8 vCPUs (AMD EPYC).", "the free atom in r²SCAN+rVV10, in our DFT code (1 atoms): 177 s on 8 vCPUs (AMD EPYC).", "the free atom in PBEsol, in our DFT code (1 atoms): 54 s on 8 vCPUs (AMD EPYC).", "the free atom in HSE06, in our DFT code (1 atoms): 108 s on 8 vCPUs (AMD EPYC).", "the free atom in DD-PBE0, in our DFT code (1 atoms): 207 s on 8 vCPUs (AMD EPYC 9755).", "the guest's own crystal, relaxed in r²SCAN, in our DFT code (2 atoms): 23 s on 8 vCPUs (AMD EPYC).", "the guest's own crystal, relaxed in r²SCAN+rVV10, in our DFT code (2 atoms): 26 s on 8 vCPUs (AMD EPYC).", "the guest's own crystal, relaxed in PBEsol, in our DFT code (2 atoms): 13 s on 8 vCPUs (AMD EPYC)."]}